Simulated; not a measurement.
{"formula": "ScMgPt4Ga2", "space_group": "P4/mmm", "property": "Bader charges", "method": {"name": "r²SCAN, with Bader's analysis of the density", "program": "our DFT code", "known_error": "In our tests on over 100 crystals, our DFT code's and VASP's mean charges of an element differed by 0.01 e in the median, and by about 0.3 e at most, in perchlorates, where our DFT code's match a calculation with all the electrons."}, "notes": ["Sites are numbered by element in the order of the structure's list, and are given only where an element's atoms differ by 0.05 e or more.", "A Bader charge is not an oxidation state: in a salt it's usually smaller, and in an alloy it also counts how the atoms share the space.", "Our own script averages the atoms' charges, and gives any maximum of the density on a bond between two like atoms of a non-metal or metalloid to those atoms.", "Electrons between the atoms, as in an electride, count as an atom's unless the density has a maximum there.", "The values leave out spin–orbit coupling."], "caution": "The crystal's structure or ground state is in some doubt; see the notes after the results.", "values": {"mean_charges_e": {"Sc": 1.66, "Mg": 1.64, "Pt": -1.14, "Ga": 0.63}, "charges_of_unlike_sites_e": {"Ga1": 0.61, "Ga2": 0.66}, "mean_basin_volumes_Å3": {"Sc": 9.2, "Mg": 5.0, "Pt": 21.5, "Ga": 12.2}}, "structure": {"cell": {"a": 4.654, "c": 5.75}, "sites": [["Sc", "1a", 0, 0, 0], ["Mg", "1d", 0.5, 0.5, 0.5], ["Pt", "4i", 0, 0.5, 0.2541], ["Ga", "1b", 0, 0, 0.5], ["Ga", "1c", 0.5, 0.5, 0]], "relaxed_in": "r²SCAN", "starting_structure": "a calculated one from the Open Quantum Materials Database"}, "ground_state": {"method": "r²SCAN", "program": "our DFT code", "energy_above_hull_meV_per_atom": 74, "magnetic_order": "none"}, "notes_on_the_results": {"notes": ["The remaining notes are on the crystal's structure and ground state.", "Started from a learned potential's guess instead, DFT relaxes the crystal into another form, with space group P4/mmm and 15.40 Å³ per atom, which is 3 meV per atom lower."]}, "run_times": {"this_property": ["Our DFT code, r²SCAN single point with Bader charges (8 atoms, 720 k-points): 19 s on 4 vCPUs (AMD EPYC)."]}}